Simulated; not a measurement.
{"formula": "TmAgSn", "space_group": "P6_3mc", "property": "Seebeck coefficient against doping and temperature", "of": {"carriers": "electrons"}, "method": {"name": "Boltzmann equation at a constant relaxation time, on r²SCAN's bands with spin–orbit coupling", "program": "VASP 6.6.1 and BoltzTraP2 26.3.1", "known_error": "In our tests on six undoped semimetals at 300 K, it had the wrong sign in four, and missed the measured coefficients by 9 to 177 μV/K. In later tests with our DFT code on ScAs and WSi₂, whose bands overlap by over 1 eV, it had the right signs, and missed their small coefficients by up to 7 μV/K. Our only test on a doped crystal whose bands overlap by over 0.1 eV in r²SCAN was Cu₃SbSe₄, which is really a semiconductor, and there it missed measured coefficients by up to 340 μV/K."}, "notes": ["The bands are VASP's, with its own PAW files, since our DFT code can't give spin–orbit coupling with the PAW files that we made to hold 4f in the core. So their gap without the coupling can differ from the ground state's.", "Each mass is that of one parabolic band with as many electrons and the same conductivity or Seebeck coefficient. Those are of the electrons alone, and count the undoped crystal's own among them.", "The values without an axis are for grains of all orientations side by side.", "While one sign of carrier conducts, the coefficient depends on how the relaxation time changes with energy, and not on its length. The second set of values has scattering in proportion to the density of states, which in doped crystals missed measurements by more, nearly always falling short, and sometimes had the wrong sign. Among undoped semimetals it had the measured sign in CoSi, NbP, NbAs, TaAs and ScAs, but on r²SCAN's bands not in Fe₂VAl.", "Doping only moves the Fermi level in the static crystal's bands, which is crude at 10²¹ per cm³. Phonon drag and polarons are left out, and whether the crystal can be so doped or so heated isn't calculated.", "The remaining notes are on the crystal's structure and ground state.", "Tm is calculated as trivalent, with its 4f electrons held in the core, so their moment and levels are left out. Its PAW file is pslibrary's, regenerated with an added f projector that was set by agreement with VASP.", "The ground state's values with spin–orbit coupling are our DFT code's without it, plus the changes that VASP finds in r²SCAN, since our DFT code can't add it with our PAW files that hold 4f electrons in the core."], "caution": "Some of these results are doubtful; see the notes after them.", "values": {"net_doping_per_cm3": [1e+18, 1e+19, 1e+20, 1e+21], "seebeck_coefficient_microvolt_per_K": {"300 K": [-14, -14, -13, -12], "600 K": [-25, -25, -25, -25], "900 K": [-31, -32, -33, -35]}, "seebeck_coefficient_with_scattering_by_density_of_states_microvolt_per_K": {"300 K": [3, 3, 3, 8], "600 K": [5, 6, 6, 14], "900 K": [6, 6, 8, 16]}, "seebeck_coefficient_by_axis_microvolt_per_K": {"a": {"300 K": [-14, -14, -13, -11], "600 K": [-25, -25, -25, -22], "900 K": [-32, -32, -33, -31]}, "c": {"300 K": [-14, -14, -14, -18], "600 K": [-24, -25, -27, -38], "900 K": [-28, -29, -33, -54]}}, "conductivity_over_relaxation_time_1e18_per_ohm_m_s": {"300 K": [86, 86, 89, 110], "600 K": [86, 86, 88, 110], "900 K": [86, 87, 89, 110]}, "conductivity_over_relaxation_time_by_axis_1e18_per_ohm_m_s": {"a": {"300 K": [110, 110, 110, 140], "600 K": [110, 110, 110, 140], "900 K": [110, 110, 110, 140]}, "c": {"300 K": [41, 41, 43, 58], "600 K": [42, 42, 43, 58], "900 K": [44, 44, 45, 60]}}, "undoped_seebeck_coefficient_microvolt_per_K": {"300 K": -14, "600 K": -25, "900 K": -31}, "undoped_seebeck_coefficient_with_scattering_by_density_of_states_microvolt_per_K": {"300 K": 3, "600 K": 5, "900 K": 6}, "undoped_seebeck_coefficient_by_axis_microvolt_per_K": {"a": {"300 K": -14, "600 K": -25, "900 K": -32}, "c": {"300 K": -14, "600 K": -24, "900 K": -28}}, "undoped_conductivity_over_relaxation_time_1e18_per_ohm_m_s": {"300 K": 86, "600 K": 86, "900 K": 86}, "undoped_conductivity_over_relaxation_time_by_axis_1e18_per_ohm_m_s": {"a": {"300 K": 110, "600 K": 110, "900 K": 110}, "c": {"300 K": 41, "600 K": 42, "900 K": 44}}, "undoped_carriers_of_each_sign_per_cm3": {"300 K": 4.7e+20, "600 K": 5e+20, "900 K": 5.5e+20}, "fermi_level_above_the_conduction_band_bottom_eV": {"300 K": [0.2, 0.21, 0.22, 0.36], "600 K": [0.2, 0.2, 0.22, 0.35], "900 K": [0.19, 0.19, 0.2, 0.34]}, "conductivity_mass_in_electron_masses": {"300 K": [0.38, 0.38, 0.39, 0.49], "600 K": [0.4, 0.41, 0.41, 0.5], "900 K": [0.44, 0.44, 0.45, 0.53]}, "seebeck_mass_in_electron_masses": {"300 K": [0.97, 0.97, 0.97, 1.0], "600 K": [1.0, 1.0, 1.0, 1.1], "900 K": [1.0, 1.0, 1.0, 1.1]}, "highest_power_factor_over_relaxation_time_1e10_W_per_m_K2_s": {"300 K": 1.7, "600 K": 6.8, "900 K": 14}, "doping_at_that_power_factor_per_cm3": {"300 K": 1e+21, "600 K": 1e+21, "900 K": 1e+21}, "seebeck_coefficient_at_that_power_factor_microvolt_per_K": {"300 K": -12, "600 K": -25, "900 K": -35}, "overlap_of_these_bands_eV": 0.96}, "structure": {"cell": {"a": 4.663, "c": 7.334}, "sites": [["Tm", "2a", 0, 0, 0], ["Ag", "2b", "1/3", "2/3", 0.1782], ["Sn", "2b", "1/3", "2/3", 0.7788]], "relaxed_in": "r²SCAN", "starting_structure": "a calculated one from the Materials Project"}, "ground_state": {"method": "r²SCAN", "program": "our DFT code", "energy_above_hull_meV_per_atom": 0, "magnetic_order_without_4f_moments": "none"}, "notes_on_the_results": {"notes": ["The undoped crystal's own electrons and holes change the coefficient by 10 μV/K or more up to 10²¹ per cm³ at 300 K, up to 10²¹ at 600 K and up to 10²¹ at 900 K, and the second set's often at heavier doping and lower temperature too. Those values hang on the overlap, and on giving electrons and holes the same relaxation time. r²SCAN can close a real gap. In our DFT code and without spin–orbit coupling, HSE06 gives these bands no gap.", "The bands have an overlap of 0.96 eV, against an overlap of 0.97 eV without spin–orbit coupling. A narrow gap or an overlap can change much with the method, and these results with it. The 4f electrons of Tm are held in the core. That leaves out their moments, which would scatter the carriers, and their levels, which may lie in the gap and trap them.", "Within 0.3 eV of their bottom, the conduction bands have minima at M (3 valleys). Valleys with a barrier of under 15 meV between them count as one.", "BoltzTraP2 interpolated the bands from 665 k-points that symmetry leaves distinct, and misses further points in and around the overlap by about 2 meV.", "If the real crystal has a gap, even HSE06 may leave it too narrow or closed, since the structure was relaxed without one, which can move the bonds that set it.", "The undoped values hang on the overlap, and the coefficient above all on the assumption that electrons and holes have the same relaxation time. At 300, 600 and 900 K the two sets disagree even in its sign, so the bands alone don't settle it.", "The highest power factor is sought among the dopings of 10¹⁷ to 10²¹ per cm³ that give the coefficient the carriers' own sign, and leave the Fermi level within 0.5 eV of the overlap. At 300, 600 and 900 K it is still rising at one of those limits. At 300, 600 and 900 K its coefficient is under 100 μV/K in size, so the carriers' own conduction of heat would leave a poor thermoelectric.", "The remaining notes are on the crystal's structure and ground state.", "Only estimates put some other structures of this formula higher, so one may still be lower. They rest partly on a stored DFT result in VASP's r²SCAN, shifted by a fit to the scale of our DFT code's r²SCAN, and partly on structures that a learned potential relaxed, and DFT didn't."]}, "run_times": {"this_property": ["VASP, r²SCAN single point, 2 runs (6 atoms): 90 s (48 k-points, light settings) and 3.7 min (486 k-points) on 4 vCPUs (AMD EPYC).", "VASP, r²SCAN single point with band energies (6 atoms, 486 k-points, bands at 88 k-points): 3.3 min on 16 vCPUs (Intel Xeon).", "VASP, r²SCAN+SOC single point with band energies, 4 runs (6 atoms, 486 k-points): from 21 min (bands at 30 k-points) to 53 min (bands at 179 k-points) on 16 vCPUs, summing to 2.7 h.", "BoltzTraP2, band interpolation and Boltzmann transport (6 atoms, 22 bands, 665 irreducible k-points): 32 s on 4 vCPUs (Intel Xeon).", "BoltzTraP2, band interpolation and search for valleys (6 atoms, 22 bands, 665 irreducible k-points): 29 s on 4 vCPUs (Intel Xeon).", "Together these used 45 vCPU-hours."]}}